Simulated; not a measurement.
{"formula": "Ba2Cu2HfS5", "space_group": "C2/m", "property": "dielectric response", "method": {"name": "r²SCAN perturbation theory, at 0 K", "program": "dft"}, "notes": ["In our tests on crystals that have gaps under 1.5 eV and no Pb or Bi, the electronic permittivity was up to 40% off.", "Our six compounds of Cu had electronic permittivities 15 to 38% too high.", "The indices and the reflectance, at normal incidence, hold well below the gap and above the vibrations, and the polarisability is by Clausius and Mossotti's relation. A single permittivity is a mean over directions, and the single index and the reflectance follow from the mean electronic permittivity. The principal indices are listed lowest first, and the birefringence is their spread.", "Tensors have x along a and y in the plane of a and b, and a Born tensor is that of the atom at its site's listed position, with a row for each direction of the field. An element's sites are numbered in the structure's order.", "The listed frequencies are harmonic, at Γ and transverse, with each degenerate set given once. Stability away from Γ wasn't calculated.", "The values leave out spin–orbit coupling.", "The remaining notes are on the crystal's structure and ground state.", "r²SCAN puts Cu's and Ag's filled d levels too high, so such a compound's gap is typically 0.6 to 1.1 eV too narrow, and can close."], "caution": "Some of these results are doubtful; see the notes after them.", "values": {"static_permittivity": 25.7, "electronic_permittivity": 7.22, "ionic_permittivity": 18.5, "refractive_index": 2.69, "principal_refractive_indices": [2.477, 2.785, 2.79], "birefringence": 0.313, "reflectance_below_the_gap": 0.209, "electronic_polarisability_Å3_per_formula_unit": 35.8, "static_permittivity_tensor": [[14.0, 0, -0.4], [0, 44.6, 0], [-0.4, 0, 18.5]], "electronic_permittivity_tensor": [[6.32, 0, -0.52], [0, 7.78, 0], [-0.52, 0, 7.57]], "born_charges_e": [{"site": "Ba", "mean": 2.96, "tensor": [[3.52, 0, 0.48], [0, 2.57, 0], [0.62, 0, 2.79]]}, {"site": "Cu", "mean": 0.37, "tensor": [[0.42, 0, -0.19], [0, 0.29, 0], [-0.48, 0, 0.41]]}, {"site": "Hf", "mean": 5.05, "tensor": [[2.52, 0, -0.16], [0, 7.0, 0], [-0.01, 0, 5.62]]}, {"site": "S1", "mean": -2.37, "tensor": [[-2.32, 0, -0.33], [0, -2.05, 0], [0.06, 0, -2.73]]}, {"site": "S2", "mean": -2.21, "tensor": [[-1.82, 0, -0.25], [0, -1.85, 0], [-0.47, 0, -2.97]]}, {"site": "S3", "mean": -2.46, "tensor": [[-2.23, 0, 0.2], [0, -3.49, 0], [0.3, 0, -1.67]]}], "infrared_active_frequencies_cm-1": [40, 66, 73, 92, 102, 108, 120, 192, 200, 206, 231, 264, 281, 289, 334], "permittivity_that_each_adds": [6.38, 1.49, 0.23, 0.97, 0.42, 0.35, 5.1, 0.47, 1.56, 0.16, 1.25, 0.0, 0.09, 0.0, 0.03], "other_optical_frequencies_cm-1": [63, 69, 91, 103, 108, 149, 208, 219, 262, 271, 278, 321], "highest_polar_longitudinal_frequency_cm-1": 337}, "structure": {"cell": {"a": 13.672, "b": 3.939, "c": 9.189, "beta": 116.07}, "sites": [["Ba", "4i", 0.1782, 0, 0.702], ["Cu", "4i", 0.4488, 0, 0.7079], ["Hf", "2a", 0, 0, 0], ["S", "2d", 0, 0.5, 0.5], ["S", "4i", 0.1417, 0, 0.2961], ["S", "4i", 0.3918, 0, 0.0536]], "relaxed_in": "r²SCAN", "starting_structure": "a calculated one, made by putting other elements into a structure from the Materials Project or the Crystallography Open Database and relaxing it with the learned potential PET-OMat"}, "ground_state": {"method": "r²SCAN", "program": "dft", "energy_above_hull_meV_per_atom": 0, "magnetic_order": "none"}, "notes_on_the_results": {"notes": ["The k-mesh may be coarse for the vibrations. It wasn't refined further, since a small error in their forces would change the static permittivity by under 4%.", "The least direct gap is only 0.66 eV in r²SCAN, whose gaps are usually too narrow, so the electronic permittivity and the figures that grow with it may be too large. In our tests r²SCAN's ε∞ was 7% above measurement in GaAs, but 29% in Cu₂O, whose band edge has d states.", "Of the 18.5 that the ions add to the mean permittivity, 6.38 comes from the vibration at 40 cm⁻¹ (kinetic energy 70% Hf, 15% Cu and 11% Ba), 5.10 from that at 120 cm⁻¹ (89% S) and 1.56 from that at 200 cm⁻¹ (70% S and 25% Hf). The polar vibrations' mean frequency, weighted by what each adds and taken over inverse squares, is 61 cm⁻¹.", "The lowest optical vibration's kinetic energy is 70% Hf, 15% Cu and 11% Ba, and the highest one's 92% S.", "The structure's symmetry forbids piezoelectricity."], "on_the_method": {"known_error": "In our tests against measurements, in r²SCAN, electronic permittivities over 5, in transition metals' compounds, were typically 16% too high (12 crystals), and static ones from 20 to 40 were 16% off (20, mostly measured at room temperature)."}}, "run_times": {"this_property": ["r²SCAN DFPT Γ-point phonons, permittivity and Born charges with their ground state (10 atoms, 200 k-points, further k-points of its own for the field's response): 3.5 min on 16 vCPUs (Intel Xeon)."]}}